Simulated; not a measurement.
{"formula": "Li4HgAs2", "space_group": "R-3m", "property": "band gap", "method": {"name": "HSE06, without phonons or spin–orbit coupling, but for the values that name the coupling", "program": "dft", "known_error": "In our tests on 150 semiconductors to which it gave 1 to 4 eV, HSE06 missed the measured gap by 0.3 eV on average, and was up to about 1 eV too narrow in ionic ones."}, "notes": ["HSE06's band edges were sought on its k-mesh, at points where the ground state's bands lie at or near their edges, and where its own levels pointed to a narrower gap. So a place that symmetry doesn't fix is usually taken from those bands, and is only rough.", "The change that spin–orbit coupling makes to the gap is from HSE06 made self-consistent with it.", "In our tests on 16 gaps under 4 eV, HSE06 with the coupling was 0.2 eV narrower than measured on average, and it can be 1 eV narrower in an ionic crystal.", "Coordinates of k are in the reciprocal axes of the conventional cell."], "structure": {"cell": {"a": 4.492, "c": 25.048}, "sites": [["Li", "6c", 0, 0, 0.2062], ["Li", "6c", 0, 0, 0.4181], ["Hg", "3a", 0, 0, 0], ["As", "6c", 0, 0, 0.0993]], "relaxed_in": "r²SCAN", "starting_structure": "a calculated one, made by putting other elements into a structure from the Materials Project or the Crystallography Open Database and relaxing it with the learned potential PET-OMat"}, "values": {"band_gap_eV": 1.06, "gap_type": "indirect", "valence_top_at": "zone-boundary point k = (0, 0, 1.5)", "conduction_bottom_at": "near k = (0.47, 0, 0.89)", "least_direct_gap_eV": 1.73, "least_direct_gap_at": "Γ", "band_gap_with_spin_orbit_eV": 0.94, "least_direct_gap_with_spin_orbit_eV": 1.65}, "ground_state": {"method": "r²SCAN", "program": "dft", "energy_above_hull_meV_per_atom": 1, "band_gap_eV": 0.77, "band_gap_with_spin_orbit_eV": 0.65, "magnetic_order": "none"}, "run_times": {"this_property": ["HSE06 single point with band energies, 2 runs (7 atoms): 17 s (32 k-points, bands at 2 k-points) and 22 s (108 k-points, bands at 3 k-points) on 16 vCPUs (Intel Xeon).", "HSE06+SOC single point with band energies (7 atoms, 32 k-points, bands at 2 k-points): 74 s on 16 vCPUs (Intel Xeon).", "Together these used 30 vCPU-minutes."]}}